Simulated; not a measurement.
{"material": "amorphous SiO₂/largely crystalline HfO₂ with an oxide layer of 75% Ta and 25% P", "family": "dipole layers between amorphous silica and largely crystalline hafnia", "design": {"dopant": "Ta", "codopant": "P", "share": 25}, "added_cations_1e14_per_cm2": {"P": 1.81, "Ta": 5.44}, "method": "Learned potentials made this structure. NEP89 quenched the two films, and PET-MAD relaxed them, and then, with every mass set to 25 u, melted the middle of the stack at 5000 K, held it at 3200 K for 4.5 ps, cooled it to 1400 K in 9 ps and then to 100 K, and relaxed it. r²SCAN at 500 eV (PAW, Γ point, dipole correction) then relaxed it for up to 12 steps, towards 0.12 eV/Å. Atoms tagged 0 stayed where the potentials put them, and those tagged 2 moved as one body. The undoped stacks' and crystalline oxides' values were calculated beforehand in the DFT code, with the same PAW files. A threshold shift is the vacuum step of a blank, which is the same stack with a layer of HfO₂, less this stack's. In trials with P alone, no chain of bonds joined the silica to the hafnia in 3 of 16 cells. The shift of such a cell is that of two separate faces with the oxide between them, and not of a bonded gate stack.", "check_against_measurements": "This method missed its check: for six elements, differences between mean shifts were 0.32 V off, where 0.25 was allowed and predicting no change gives 0.44. That supports a large change's direction, and not its size. The other quantities are unchecked.", "limits": "There is no silicon channel, gate metal or fixed charge, and the layer was put at the interface by hand. The potentials have no explicit long-range electrostatics. PET-MAD's energies favour large dipoles more than r²SCAN's do, so it probably exaggerates differences between layers. The slab's free faces can set its gap. The melt's height is fixed by an assumed volume for each oxide, which the added thickness mostly repeats.", "note": "This is one small glass. Its step scatters from glass to glass by 0.6 to 1.2 V, depending on the layer, so only the mean of many is a prediction. A state's shares are as the DFT code divides it among the atoms, and another division would give other shares.", "zero_of_the_shifts": "The blank only adds HfO₂ to HfO₂, which should shift nothing, yet its vacuum step lies 0.26 ± 0.05 V from that of the stack with no layer, for an unknown cause. So the zero of these shifts is unsure by about that much, and those from the blank were mostly more negative than the measured ones. This layer's mean shift is negative from the blank and positive from the stack with no layer, so the calculation doesn't show which way it moves a threshold.", "threshold_shift_of_all_cells_V": {"mean": -0.209, "standard_error": 0.077, "cells": 125, "mean_from_the_stack_with_no_layer": 0.042}, "r2SCAN": {"vacuum_step_hafnia_less_silica_eV": -0.638, "slab_gap_eV": 3.561, "highest_filled_state_shares": {"O": 0.95, "Si": 0.0, "Hf": 0.05, "Ta": 0.0, "P": 0.0}, "lowest_empty_state_shares": {"O": 0.34, "Si": 0.01, "Hf": 0.04, "Ta": 0.61, "P": 0.01}, "threshold_shift_V": -1.042, "largest_force_left_eV_per_angstrom": 0.09, "dopants": {"P": {"effective_coordination_number": 3.93, "oxygen_bond_angstrom": 1.531, "share_of_its_oxygens_on_Si": 0.14, "share_of_its_oxygens_on_Hf": 0.29}, "Ta": {"effective_coordination_number": 4.5, "oxygen_bond_angstrom": 1.904, "share_of_its_oxygens_on_Si": 0.33, "share_of_its_oxygens_on_Hf": 0.41}}, "Si_O_Si_bridges": 43, "oxygens_on_one_Si": 10, "O_O_bonds": 0}, "structure_from_the_learned_potentials": {"cell_angstrom": [10.5, 10.5, 30.0], "elements": "O O Si O O Si O Si Si O O O Si O O O O O O O O O O Si O O O O O Si Si O Si Si O O O O Si O O O O Si Si O Si Si Si O O Si Si O Si O O O Si O O O Si O Si O O Si O O O Si O O Hf O O O Hf O Hf O O O O O O Hf O O Hf O O O O O Hf O Hf O Hf O Hf O Hf Hf O Hf Hf Hf O Hf O O Hf O O Hf O Hf O Hf O O O O O O O O Hf Hf O Hf O O O O Hf O Hf O O O Ta Ta O O O O O O O O O Ta Ta P O O O O O P O O O O Ta Ta O O", "tags": "1011100100000111101111000110011001011110001000101000001011010010000110101212212112111221121111211222112222122221212121221122122111121112222112121111111111111111111111111111", "positions_angstrom": [[2.362, 5.187, 11.937], [4.267, 9.809, 8.768], [2.047, 2.715, 10.523], [9.95, 4.69, 12.566], [0.493, 2.668, 11.067], [1.011, 0.326, 6.721], [6.202, 9.382, 6.848], [7.821, 7.967, 10.403], [4.406, 6.244, 7.189], [1.91, 1.123, 5.619], [3.037, 5.492, 7.58], [6.726, 3.792, 5.16], [10.164, 8.204, 6.608], [1.162, 6.595, 9.992], [6.499, 1.29, 10.558], [8.363, 2.902, 11.581], [0.21, 5.828, 14.854], [7.624, 4.59, 7.578], [2.147, 9.539, 10.44], [6.283, 0.656, 13.325], [2.943, 2.821, 11.896], [2.717, 1.414, 9.836], [8.337, 10.475, 7.838], [10.288, 6.881, 9.149], [7.386, 8.302, 8.886], [2.023, 3.87, 9.368], [7.773, 9.341, 11.266], [5.408, 3.419, 7.442], [9.9, 5.67, 8.143], [2.911, 9.193, 11.824], [5.213, 5.352, 14.478], [10.489, 1.35, 7.426], [3.357, 1.663, 6.146], [1.772, 6.603, 11.498], [8.288, 2.269, 6.506], [0.626, 7.041, 12.557], [8.182, 1.223, 14.81], [1.823, 3.908, 14.189], [7.168, 6.911, 12.914], [9.252, 4.658, 5.656], [2.946, 2.609, 7.427], [0.332, 9.541, 5.995], [5.631, 4.773, 15.957], [2.288, 4.052, 7.755], [7.985, 3.82, 6.188], [8.599, 2.178, 9.142], [7.504, 2.523, 10.282], [4.647, 9.438, 7.227], [2.797, 10.415, 9.259], [0.233, 6.815, 5.973], [1.908, 10.267, 7.945], [6.268, 4.406, 8.431], [8.918, 1.454, 7.744], [4.84, 5.424, 5.824], [9.86, 3.154, 12.11], [10.433, 8.205, 8.222], [3.022, 7.588, 11.763], [6.566, 3.79, 9.871], [7.622, 9.087, 7.501], [9.216, 7.177, 10.304], [4.16, 0.255, 6.374], [5.475, 5.844, 8.398], [10.107, 6.095, 13.377], [4.175, 7.852, 6.98], [10.364, 5.351, 6.611], [8.543, 8.26, 6.448], [1.026, 4.237, 6.754], [2.862, 4.045, 12.962], [8.708, 6.903, 13.383], [4.233, 2.712, 5.23], [6.918, 6.942, 11.306], [5.255, 3.833, 5.845], [2.792, 3.08, 20.354], [6.686, 0.782, 24.78], [4.605, 2.518, 20.099], [6.689, 4.282, 24.79], [1.435, 0.78, 24.78], [0.933, 6.928, 18.782], [2.73, 9.523, 24.411], [5.045, 4.11, 18.577], [7.383, 10.416, 18.974], [9.456, 2.53, 23.021], [3.104, 5.806, 19.851], [5.097, 0.85, 21.228], [2.694, 8.224, 20.325], [9.127, 7.782, 24.832], [6.734, 6.029, 22.828], [2.285, 0.519, 18.092], [5.403, 4.117, 21.14], [6.731, 9.532, 22.823], [1.354, 6.18, 20.704], [0.29, 0.802, 21.229], [0.188, 7.791, 21.2], [5.212, 7.695, 21.174], [6.735, 2.538, 22.826], [10.439, 0.058, 14.569], [7.259, 5.865, 17.398], [1.483, 6.026, 22.828], [2.733, 2.526, 24.414], [6.687, 7.783, 24.782], [4.402, 9.493, 20.615], [2.465, 6.297, 16.663], [7.982, 9.529, 24.407], [4.203, 9.525, 23.021], [0.069, 0.78, 23.307], [7.983, 2.528, 24.411], [7.991, 1.108, 17.264], [7.983, 6.029, 24.413], [2.731, 6.024, 24.416], [0.068, 7.779, 23.307], [3.876, 7.776, 24.838], [5.296, 5.94, 20.143], [3.881, 4.274, 24.84], [6.628, 2.025, 19.422], [5.317, 7.776, 23.31], [0.418, 4.335, 17.257], [4.205, 6.026, 23.028], [7.805, 2.245, 20.926], [1.434, 7.776, 24.783], [0.072, 4.279, 23.311], [0.932, 1.979, 18.559], [1.084, 9.525, 20.618], [9.127, 0.776, 24.832], [9.454, 9.53, 23.015], [2.117, 0.689, 16.066], [3.875, 0.771, 24.834], [1.485, 2.536, 22.827], [4.77, 6.861, 18.336], [0.404, 4.456, 21.117], [2.772, 0.243, 20.097], [9.548, 2.937, 17.731], [5.322, 4.278, 23.314], [9.317, 2.88, 19.783], [0.937, 2.576, 20.522], [6.045, 2.056, 15.963], [4.208, 2.529, 23.027], [1.481, 9.527, 22.824], [9.131, 4.277, 24.834], [5.317, 0.776, 23.308], [8.594, 9.04, 18.375], [10.163, 8.09, 17.655], [1.438, 4.279, 24.789], [5.62, 9.645, 19.12], [9.455, 6.029, 23.024], [1.858, 9.709, 15.023], [5.464, 8.428, 15.132], [0.807, 8.539, 16.011], [4.51, 6.802, 14.63], [3.722, 9.217, 15.168], [4.298, 4.309, 13.658], [7.066, 5.974, 19.322], [8.995, 6.651, 17.082], [3.056, 9.043, 17.793], [6.518, 10.104, 15.879], [6.418, 7.473, 16.328], [1.521, 4.858, 15.899], [4.75, 3.226, 17.007], [9.768, 1.388, 14.704], [6.442, 8.3, 13.478], [6.537, 5.59, 13.576], [8.028, 4.019, 17.276], [3.098, 3.688, 16.411], [0.678, 9.76, 18.687], [7.131, 0.986, 15.972], [9.976, 2.191, 13.424], [4.077, 1.734, 18.1], [2.088, 9.735, 13.1], [8.156, 0.39, 20.728], [2.968, 7.258, 18.299], [6.208, 10.378, 11.79], [4.42, 9.774, 11.726], [10.187, 2.192, 15.9]]}, "structure_after_r2SCAN": {"cell_angstrom": [10.5, 10.5, 30.0], "elements": "O O Si O O Si O Si Si O O O Si O O O O O O O O O O Si O O O O O Si Si O Si Si O O O O Si O O O O Si Si O Si Si Si O O Si Si O Si O O O Si O O O Si O Si O O Si O O O Si O O Hf O O O Hf O Hf O O O O O O Hf O O Hf O O O O O Hf O Hf O Hf O Hf O Hf Hf O Hf Hf Hf O Hf O O Hf O O Hf O Hf O Hf O O O O O O O O Hf Hf O Hf O O O O Hf O Hf O O O Ta Ta O O O O O O O O O Ta Ta P O O O O O P O O O O Ta Ta O O", "tags": "1011100100000111101111000110011001011110001000101000001011010010000110101212212112111221121111211222112222122221212121221122122111121112222112121111111111111111111111111111", "positions_angstrom": [[2.481, 5.127, 11.852], [4.267, 9.809, 8.768], [2.02, 2.674, 10.497], [9.968, 4.602, 12.54], [0.467, 2.599, 11.038], [1.011, 0.326, 6.721], [6.202, 9.382, 6.848], [7.814, 7.942, 10.403], [4.406, 6.244, 7.189], [1.91, 1.123, 5.619], [3.037, 5.492, 7.58], [6.726, 3.792, 5.16], [10.164, 8.204, 6.608], [1.162, 6.56, 9.978], [6.475, 1.269, 10.504], [8.342, 2.838, 11.586], [0.182, 5.713, 14.861], [7.624, 4.59, 7.578], [2.132, 9.522, 10.422], [6.285, 0.628, 13.273], [2.918, 2.734, 11.861], [2.717, 1.4, 9.794], [8.337, 10.475, 7.838], [10.288, 6.881, 9.149], [7.386, 8.302, 8.886], [1.996, 3.846, 9.356], [7.762, 9.31, 11.271], [5.408, 3.419, 7.442], [9.9, 5.67, 8.143], [2.91, 9.142, 11.789], [5.281, 5.167, 14.408], [10.489, 1.35, 7.426], [3.357, 1.663, 6.146], [1.821, 6.529, 11.467], [8.288, 2.269, 6.506], [0.699, 6.911, 12.57], [8.187, 1.034, 14.778], [1.862, 3.888, 14.111], [7.197, 6.811, 12.888], [9.252, 4.658, 5.656], [2.946, 2.609, 7.427], [0.332, 9.541, 5.995], [5.665, 4.58, 15.886], [2.288, 4.052, 7.755], [7.985, 3.82, 6.188], [8.599, 2.178, 9.142], [7.489, 2.506, 10.274], [4.647, 9.438, 7.227], [2.795, 10.397, 9.256], [0.233, 6.815, 5.973], [1.908, 10.267, 7.945], [6.268, 4.406, 8.431], [8.918, 1.454, 7.744], [4.84, 5.424, 5.824], [9.848, 3.067, 12.105], [10.433, 8.205, 8.222], [3.051, 7.545, 11.694], [6.57, 3.788, 9.869], [7.622, 9.087, 7.501], [9.223, 7.18, 10.302], [4.16, 0.255, 6.374], [5.475, 5.844, 8.398], [10.134, 5.996, 13.37], [4.175, 7.852, 6.98], [10.364, 5.351, 6.611], [8.543, 8.26, 6.448], [1.026, 4.237, 6.754], [2.916, 3.976, 12.902], [8.749, 6.833, 13.324], [4.233, 2.712, 5.23], [6.928, 6.885, 11.277], [5.255, 3.833, 5.845], [2.751, 2.934, 20.278], [6.686, 0.616, 24.746], [4.55, 2.313, 20.031], [6.689, 4.116, 24.756], [1.435, 0.614, 24.747], [0.961, 6.742, 18.758], [2.73, 9.357, 24.378], [5.013, 3.95, 18.508], [7.415, 10.311, 19.02], [9.456, 2.364, 22.987], [3.142, 5.644, 19.872], [5.088, 0.696, 21.186], [2.731, 8.05, 20.288], [9.128, 7.616, 24.799], [6.734, 5.863, 22.794], [2.274, 0.336, 18.062], [5.454, 3.879, 21.081], [6.731, 9.366, 22.789], [1.358, 5.992, 20.677], [0.31, 0.621, 21.186], [0.218, 7.62, 21.166], [5.236, 7.522, 21.143], [6.735, 2.373, 22.792], [10.438, -0.088, 14.465], [7.228, 5.663, 17.4], [1.483, 5.86, 22.794], [2.733, 2.36, 24.38], [6.687, 7.617, 24.748], [4.44, 9.318, 20.59], [2.485, 6.164, 16.646], [7.982, 9.363, 24.373], [4.203, 9.359, 22.987], [0.069, 0.614, 23.273], [7.983, 2.362, 24.377], [8.003, 0.901, 17.228], [7.983, 5.863, 24.379], [2.732, 5.858, 24.382], [0.068, 7.613, 23.273], [3.876, 7.61, 24.804], [5.307, 5.75, 20.149], [3.881, 4.109, 24.806], [6.597, 1.891, 19.322], [5.317, 7.611, 23.276], [0.44, 4.173, 17.216], [4.205, 5.861, 22.994], [7.715, 2.26, 20.855], [1.435, 7.61, 24.749], [0.072, 4.114, 23.277], [0.911, 1.782, 18.524], [1.124, 9.355, 20.61], [9.128, 0.611, 24.798], [9.454, 9.364, 22.981], [2.107, 0.493, 16.04], [3.876, 0.605, 24.8], [1.485, 2.37, 22.793], [4.809, 6.676, 18.338], [0.384, 4.294, 21.094], [2.809, 0.073, 20.053], [9.569, 2.774, 17.687], [5.322, 4.113, 23.281], [9.313, 2.755, 19.726], [0.901, 2.406, 20.487], [6.064, 1.872, 15.943], [4.208, 2.363, 22.993], [1.481, 9.361, 22.79], [9.131, 4.111, 24.8], [5.317, 0.611, 23.274], [8.656, 8.938, 18.454], [10.159, 7.924, 17.677], [1.438, 4.113, 24.755], [5.681, 9.479, 19.118], [9.456, 5.863, 22.99], [1.825, 9.532, 14.988], [5.438, 8.228, 15.116], [0.751, 8.392, 15.991], [4.537, 6.597, 14.545], [3.674, 8.976, 15.145], [4.387, 4.129, 13.556], [7.079, 5.697, 19.334], [8.941, 6.512, 17.14], [3.111, 8.868, 17.791], [6.506, 9.926, 15.797], [6.397, 7.272, 16.297], [1.54, 4.748, 15.872], [4.743, 3.051, 16.949], [9.762, 1.23, 14.656], [6.449, 8.166, 13.478], [6.616, 5.451, 13.526], [8.049, 3.847, 17.214], [3.1, 3.537, 16.328], [0.721, 9.562, 18.675], [7.135, 0.792, 15.943], [9.953, 2.092, 13.408], [4.054, 1.562, 18.043], [2.094, 9.649, 13.07], [8.104, 0.404, 20.775], [3.004, 7.095, 18.316], [6.193, 10.356, 11.744], [4.411, 9.742, 11.683], [10.198, 2.001, 15.865]]}, "run_times": ["melt and quench of 2 cells with the learned potential PET-MAD, 64 runs (172 atoms): 3,131 to 8,071 s each on 4 vCPUs (AMD EPYC).", "r²SCAN relaxation, 128 runs (172 atoms): 114 to 1,486 s each on 16 vCPUs (AMD EPYC, Intel Xeon).", "HSE06 single point, 4 runs (172 atoms): 612 to 1,026 s each on 16 vCPUs (AMD EPYC, Intel Xeon)."]}